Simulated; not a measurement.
{"series": "Permittivity and gap: rutile TiO₂ with 1 Sr for Ti in 16 formula units, made neutral, in the lowest arrangement found, stress-free", "what_changes": "what makes it neutral", "about": "These values are gathered from the members' own records, and the series may have further members that aren't given here. A pair of members is compared in the methods that have both. The methods disagree on it if two put it in opposite orders, each by more than any stated margin, and it's otherwise too close to tell if one is within that margin. Signs are counted likewise. A percentage is null where the mean size is within the margin. Agreement between methods doesn't show that they're right.", "quantities": [{"quantity": "1000 over the mean static permittivity", "methods_and_checks": ["DFT in VASP at 0 K, in small ordered cells, from structures that the learned potential PET-MAD proposed. Each functional has its own relaxations. A ferroelectric cell's permittivity is that of one frozen domain. So a dopant or strain that makes it more polar can lower it here, and yet raise it at room temperature, by bringing the Curie point nearer. No such permittivity has a check against measurements. Of the checks against measurements that bear on such cells, r²SCAN+rVV10 passed 1 and missed 3, as the members' records say. It missed the check of changes with doping and alloying. A doped cell is one arrangement in one shape of cell, either of which can decide the sign of a change. Undoped rutile TiO₂ is much too soft here. Its permittivity in r²SCAN+rVV10 is about 270 along a and 440 along c, against a measured 90 and 167 at room temperature, and 115 and 251 at 4 K (Samara and Peercy). So it probably turns polar too readily with strain or dopants. In PBEsol even the stress-free crystal distorts, by its vibration at (½, ½, ¼), which the real one doesn't."], "members": [{"member": "1 O vacancy", "note": "By formal charges, its ions' shifts give a polarisation in µC/cm² of 13.5 in r²SCAN+rVV10, 14.8 in PBEsol and 13.7 in the LDA. Its own record lists a doubt.", "r²SCAN+rVV10": 7.9, "PBEsol": 7.7, "LDA": 7.5}, {"member": "2 F for O", "note": "By formal charges, its ions' shifts give a polarisation in µC/cm² of 6.4 in r²SCAN+rVV10, 11.1 in PBEsol and 6.9 in the LDA. Its own record lists a doubt.", "r²SCAN+rVV10": 2.9, "PBEsol": 6.2, "LDA": 4.4}, {"member": "2 Ta for Ti", "note": "As the cell repeats, its added Sr and Ta atoms form endless rows of sites under 4.7 Å apart. By formal charges, its ions' shifts give a polarisation in µC/cm² of 12 in r²SCAN+rVV10, 15.9 in PBEsol and 8.3 in the LDA. Its own record lists a doubt.", "r²SCAN+rVV10": 7.0, "PBEsol": 6.5, "LDA": 5.1}, {"member": "2 interstitial H", "note": "By formal charges, its ions' shifts give a polarisation in µC/cm² of 8.5 in r²SCAN+rVV10, 9.5 in PBEsol and 7.2 in the LDA. Its own record lists a doubt.", "r²SCAN+rVV10": 8.4, "PBEsol": 7.4, "LDA": 9.1}], "agreement": {"margin": 0.3, "all methods": {"on_each_member's_sign": {"agree": 4, "disagree": 0}, "on_each_pair's_order": {"agree": 4, "disagree": 0, "too_close_to_tell": 2}}, "PBEsol against r²SCAN+rVV10": {"on_each_member's_sign": {"agree": 4, "disagree": 0}, "on_each_pair's_order": {"agree": 4, "disagree": 0, "too_close_to_tell": 2}, "mean_difference": 0.4, "mean_absolute_difference_as_percent_of_the_mean_size": 19.1, "mean_absolute_difference_in_changes_between_members_as_percent_of_their_mean_size": 75.9}, "LDA against r²SCAN+rVV10": {"on_each_member's_sign": {"agree": 4, "disagree": 0}, "on_each_pair's_order": {"agree": 6, "disagree": 0}, "mean_difference": -0.025, "mean_absolute_difference_as_percent_of_the_mean_size": 17.2, "mean_absolute_difference_in_changes_between_members_as_percent_of_their_mean_size": 64.9}}}, {"quantity": "the permittivity between fields of ±1 MV/cm along the most polarisable axis", "methods_and_checks": ["DFT in VASP at 0 K, in small ordered cells, from structures that the learned potential PET-MAD proposed. Each functional has its own relaxations. Of the checks against measurements that bear on such cells, r²SCAN+rVV10 passed none and missed 1, as the members' records say. A doped cell is one arrangement in one shape of cell, either of which can decide the sign of a change."], "members": [{"member": "1 O vacancy", "note": "The field switches it in r²SCAN+rVV10. Its own record lists a doubt.", "r²SCAN+rVV10": 196.0, "PBEsol": 230.0, "LDA": 189.0}, {"member": "2 F for O", "note": "Its own record lists a doubt.", "r²SCAN+rVV10": 232.0, "PBEsol": 317.0, "LDA": 249.0}, {"member": "2 Ta for Ti", "note": "As the cell repeats, its added Sr and Ta atoms form endless rows of sites under 4.7 Å apart. Its own record lists a doubt.", "r²SCAN+rVV10": 281.0, "PBEsol": 246.0, "LDA": 260.0}, {"member": "2 interstitial H", "note": "Its own record lists a doubt.", "r²SCAN+rVV10": 144.0, "PBEsol": 171.0, "LDA": 134.0}], "agreement": {"margin": 7.4, "all methods": {"on_each_member's_sign": {"agree": 4, "disagree": 0}, "on_each_pair's_order": {"agree": 5, "disagree": 1}}, "PBEsol against r²SCAN+rVV10": {"on_each_member's_sign": {"agree": 4, "disagree": 0}, "on_each_pair's_order": {"agree": 5, "disagree": 1}, "mean_difference": 27.8, "mean_absolute_difference_as_percent_of_the_mean_size": 21.2, "mean_absolute_difference_in_changes_between_members_as_percent_of_their_mean_size": 82.1}, "LDA against r²SCAN+rVV10": {"on_each_member's_sign": {"agree": 4, "disagree": 0}, "on_each_pair's_order": {"agree": 6, "disagree": 0}, "mean_difference": -5.25, "mean_absolute_difference_as_percent_of_the_mean_size": 6.4, "mean_absolute_difference_in_changes_between_members_as_percent_of_their_mean_size": 26.2}}}, {"quantity": "the gap, in eV", "methods_and_checks": ["DFT in VASP at 0 K, in small ordered cells, from structures that the learned potential PET-MAD proposed. Each functional has its own relaxations, but for the hybrids and any G₀W₀, which are on the r²SCAN+rVV10 structures. Of the checks against measurements that bear on such cells, HSE06 passed 1 and missed none, as the members' records say. A doped cell is one arrangement in one shape of cell, either of which can decide the sign of a change."], "members": [{"member": "1 O vacancy", "note": "Its own record lists a doubt.", "r²SCAN+rVV10": 2.39, "PBEsol": 2.05, "LDA": 1.99, "HSE06": 3.6, "dielectric-dependent hybrid": 3.36}, {"member": "2 F for O", "note": "Its own record lists a doubt.", "r²SCAN+rVV10": 2.33, "PBEsol": 2.03, "LDA": 1.91, "HSE06": 3.5, "dielectric-dependent hybrid": 3.29}, {"member": "2 Ta for Ti", "note": "As the cell repeats, its added Sr and Ta atoms form endless rows of sites under 4.7 Å apart. Its own record lists a doubt.", "r²SCAN+rVV10": 2.29, "PBEsol": 1.98, "LDA": 1.85, "HSE06": 3.47, "dielectric-dependent hybrid": 3.21}, {"member": "2 interstitial H", "note": "Its own record lists a doubt.", "r²SCAN+rVV10": 2.42, "PBEsol": 2.08, "LDA": 2.04, "HSE06": 3.58, "dielectric-dependent hybrid": 3.34}], "agreement": {"margin": 0.02, "all methods": {"on_each_member's_sign": {"agree": 4, "disagree": 0}, "on_each_pair's_order": {"agree": 4, "disagree": 0, "too_close_to_tell": 2}}, "PBEsol against r²SCAN+rVV10": {"on_each_member's_sign": {"agree": 4, "disagree": 0}, "on_each_pair's_order": {"agree": 5, "disagree": 0, "too_close_to_tell": 1}, "mean_difference": -0.323, "mean_absolute_difference_as_percent_of_the_mean_size": 13.7, "mean_absolute_difference_in_changes_between_members_as_percent_of_their_mean_size": 33.3}, "LDA against r²SCAN+rVV10": {"on_each_member's_sign": {"agree": 4, "disagree": 0}, "on_each_pair's_order": {"agree": 6, "disagree": 0}, "mean_difference": -0.41, "mean_absolute_difference_as_percent_of_the_mean_size": 17.4, "mean_absolute_difference_in_changes_between_members_as_percent_of_their_mean_size": 44.4}, "HSE06 against r²SCAN+rVV10": {"on_each_member's_sign": {"agree": 4, "disagree": 0}, "on_each_pair's_order": {"agree": 5, "disagree": 0, "too_close_to_tell": 1}, "mean_difference": 1.18, "mean_absolute_difference_as_percent_of_the_mean_size": 50.1, "mean_absolute_difference_in_changes_between_members_as_percent_of_their_mean_size": 35.6}, "dielectric-dependent hybrid against r²SCAN+rVV10": {"on_each_member's_sign": {"agree": 4, "disagree": 0}, "on_each_pair's_order": {"agree": 5, "disagree": 0, "too_close_to_tell": 1}, "mean_difference": 0.942, "mean_absolute_difference_as_percent_of_the_mean_size": 40.0, "mean_absolute_difference_in_changes_between_members_as_percent_of_their_mean_size": 42.2}}}]}